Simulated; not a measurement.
{"formula": "LaAu2Zn4", "space_group": "P4_2/mnm", "property": "orbital make-up of the electronic states", "method": {"name": "r²SCAN, with Löwdin's projections of the states", "program": "our DFT code", "known_error": "In our tests on 61 crystals, our DFT code and VASP agreed within 0.05 eV on a centre and 1 point on a share nine times in ten, but another choice of orbitals often changes a share by 10 to 60% of itself, and typically moves a centre by 0.1 eV, or by 0.3 for an early metal's d and 0.7 for a metal's p."}, "notes": ["Our DFT code projects the states on free atoms' orbitals, made orthogonal by Löwdin's method, and our own script averages over energy, so counts and shares are approximate.", "A shell's centre is the mean energy of the middle 80% of its filled states, over all its element's atoms, and its marks are the means around their 10% and 90% points. Its count includes its share of the bonds, so a formally empty shell has one too.", "In our tests against measurement (in arXiv:1505.05245 and arXiv:2007.11150), r²SCAN put the d states of Zn and Cd 1.6 to 3.2 eV too high.", "Energies are from the Fermi level, and states are counted down to −12 eV, or −17 for La 5d and Zn 3d. A shell may have gaps between its marks, so its centre is a mean and needn't be a level. Weight in a distant band can pull a mark far out, and the centre too.", "Densities of states are of both spins, and are converged to about 5%, except beside narrow peaks and in dips. Those at the Fermi level are averaged over about 0.1 eV, so beside a steep edge they take in its tail.", "The d shell of La is wide enough to take in part of the neighbours' states, so its weight in the filled states and at the Fermi level can be too high.", "The f shell of La is empty in the free atom, so its count is mixed in from other states, and its weight in the filled states and at the Fermi level depends much on the projection.", "These states are calculated without spin–orbit coupling, which would split Au 5d."], "caution": "Some of these results are doubtful; see the notes after them.", "structure": {"cell": {"a": 7.785, "c": 4.289}, "sites": [["La", "2a", 0, 0, 0], ["Au", "4f", 0.2867, 0.2867, 0], ["Zn", "8i", 0.1487, 0.59, 0]], "relaxed_in": "r²SCAN", "starting_structure": "a calculated one from the Alexandria database"}, "values": {"filled_shells": {"La 5d": {"electrons_per_atom": 2.6, "centre_eV": -2.81, "lower_mark_eV": -6.8, "upper_mark_eV": -0.3}, "La 4f": {"electrons_per_atom": 0.2, "centre_eV": -2.4, "lower_mark_eV": -5.9, "upper_mark_eV": -0.3}, "Au 5d": {"electrons_per_atom": 9.7, "centre_eV": -5.34, "lower_mark_eV": -7.0, "upper_mark_eV": -4.5}, "Zn 3d": {"electrons_per_atom": 10.0, "centre_eV": -7.69, "lower_mark_eV": -8.2, "upper_mark_eV": -7.0}}, "states_at_the_fermi_level_per_eV_per_atom": 0.29, "mean_states_per_eV_per_atom_in_ranges_from_the_fermi_level": {"−1.5 to 0 eV": 0.36, "−0.3 to 0 eV": 0.35, "0 to 0.3 eV": 0.35, "0 to 1.5 eV": 0.47}, "shares_at_the_fermi_level_percent": {"La 5d": 38, "Au 5d": 4, "La 4f": 3, "Zn 3d": 1, "the rest": 53}, "states_at_the_fermi_level_per_eV_per_atom_of_its_element": {"La 5d": 0.78, "La 4f": 0.07, "Au 5d": 0.043, "Zn 3d": 0.005}}, "ground_state": {"method": "r²SCAN", "program": "our DFT code", "energy_above_hull_meV_per_atom": 15, "magnetic_order": "none"}, "notes_on_the_results": {"notes": ["Within 1.5 eV of the Fermi level the density of states, per eV and atom and averaged over about 0.1 eV, is highest (0.70) at the upper end of that range. Within 1.5 eV of the Fermi level it is lowest (0.28) at +0.05 eV.", "The rest of the states lies in shells that aren't named, such as most elements' outer s, or in no orbital, as between the atoms. At the Fermi level it is so large that the named shells are a poor description. Most metals' empty p shells aren't projected on, so their neighbours' counts and shares take in part of that weight."]}, "run_times": {"this_property": ["Our DFT code, r²SCAN single point with density of states (14 atoms, 200 k-points, 1,215-point k-mesh for the density of states): 30 s on 16 vCPUs (AMD EPYC)."]}}